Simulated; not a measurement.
{"formula": "C18H28N4O2S2Si", "space_group": "P-1", "property": "spin–orbit splittings at the band edges", "method": {"name": "r²SCAN with spin–orbit coupling", "program": "dft", "known_error": "In our tests on 11 semiconductors with no atom heavier than tellurium, r²SCAN's split-off energies were typically 5% under the measured ones (in Carrier and Wei, arXiv:cond-mat/0403409), while its gaps are usually too narrow, and its spin splittings have had only one test against measurement (Sakano et al., arXiv:1205.3005)."}, "notes": ["The bands, and so the gap, were made self-consistent with spin–orbit coupling, with no atom moved.", "The crystal has an inversion, which with time reversal keeps every level twofold, so no band's spins are split.", "Coordinates of k are in the reciprocal axes of the conventional cell.", "The remaining notes are on the crystal's structure and ground state.", "In a crystal of molecules, the gap in r²SCAN+rVV10 was typically 35 to 45% narrower than by G₀W₀ in our tests."], "structure": {"cell": {"a": 6.852, "b": 8.578, "c": 9.112, "alpha": 75.25, "beta": 86.02, "gamma": 81.94}, "sites": [["N", "2i", 0.1375, 0.8166, 0.1194], ["N", "2i", 0.1278, 0.9499, 0.8214], ["H", "2i", -0.0135, 0.5872, 0.8401], ["H", "2i", -0.0048, 0.1587, 0.5637], ["H", "2i", 0.1916, 0.655, 0.6385], ["H", "2i", 0.1973, 0.1825, 0.7623], ["H", "2i", 0.1886, 0.0374, 0.4912], ["H", "2i", 0.2164, 0.2375, 0.494], ["H", "2i", 0.3296, 0.4505, 0.0397], ["H", "2i", 0.3153, 0.8295, 0.5889], ["H", "2i", 0.3518, 0.3781, 0.8714], ["H", "2i", 0.3886, 0.6702, 0.7455], ["H", "2i", 0.4834, 0.2664, 0.03], ["H", "2i", 0.476, 0.8552, 0.3448], ["H", "2i", 0.5056, 0.0175, 0.839], ["H", "2i", 0.4806, 0.0658, 0.3209], ["Si", "1a", 0, 0, 0], ["C", "2i", 0.0183, 0.2968, 0.1327], ["C", "2i", 0.1216, 0.8075, 0.7927], ["C", "2i", 0.1772, 0.2465, 0.0493], ["C", "2i", 0.1549, 0.128, 0.5571], ["C", "2i", 0.205, 0.7057, 0.215], ["C", "2i", 0.2354, 0.0764, 0.7167], ["C", "2i", 0.2603, 0.7397, 0.6831], ["C", "2i", 0.3441, 0.3425, 0.9958], ["C", "2i", 0.4591, 0.0387, 0.7228], ["O", "2i", 0.1954, 0.1071, 0.0127], ["S", "2i", 0.2981, 0.5556, 0.3445]], "relaxed_in": "r²SCAN+rVV10", "starting_structure": "a measured one from the Crystallography Open Database"}, "values": {"r²SCAN_gap_without_the_coupling_eV": 3.13, "r²SCAN_gap_with_the_coupling_eV": 3.13, "valence_top_at": "near k = (0.08, −0.33, 0.29)", "conduction_bottom_at": "near k = (0.33, 0.17, 0.33)", "valence_spin_splitting_meV": 0, "valence_spin_splitting_coefficient_α_eV_Å": 0, "conduction_spin_splitting_meV": 0, "conduction_spin_splitting_coefficient_α_eV_Å": 0}, "ground_state": {"method": "r²SCAN+rVV10", "program": "dft", "energy_above_hull_meV_per_atom": 172, "magnetic_order": "none"}, "notes_on_the_results": {"notes": ["Without the coupling, neither edge is a threefold level that lies clear of the other bands, so no split-off energy is given.", "The remaining notes are on the crystal's structure and ground state.", "Its volume ends 6% smaller than in the measured structure from which it began. The calculation leaves out thermal and zero-point expansion."]}, "run_times": {"this_property": ["r²SCAN single point, 2 runs (55 atoms): 8 s (24 k-points) and 22 s (90 k-points) on 16 vCPUs (AMD EPYC).", "r²SCAN single point with band energies, 3 runs (55 atoms, 24 k-points): from 9 s (bands at 15 k-points) to 18 s (bands at 76 k-points) on 16 vCPUs (AMD EPYC), summing to 43 s.", "r²SCAN+SOC single point with band energies (55 atoms, 24 k-points, with a search for the band edges over many further k-points): 25 s on 16 vCPUs (AMD EPYC).", "Together these used 26 vCPU-minutes."]}}